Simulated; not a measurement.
{"material": "amorphous In₄₂Sn₂₇Ge₁₈Zr₁₃ oxide", "nominal_atomic_percent": {"Ge": 6.45, "In": 15.05, "O": 64.16, "Sn": 9.68, "Zr": 4.66}, "how_its_cells_were_made": "The learned potential PET-MAD-S 1.6 cooled 6 melts of about 101 atoms (starting temperature 3500 to 4000 K) at 77 to 87 K/ps, with its pressure corrected to DFT's, to 45% of their starting temperature, and then to 300 K in a few ps. VASP, in r²SCAN+rVV10 without spin, then relaxed each glass's atoms and volume at 0 K. Springs kept the hot anions from pairing. So fast a quench leaves more disorder than a real glass has, and the composition may really crystallise or unmix.", "cell": "Number 5 of 6. One cell's values scatter about the glass's.", "atoms_in_the_cell": {"Ge": 6, "In": 16, "O": 66, "Sn": 10, "Zr": 5}, "structure": {"method": "A learned potential's quench, last relaxed in r²SCAN+rVV10 by our DFT code.", "cubic_cell_side_angstrom": 11.04, "positions_angstrom": {"Ge": [[0.33, 3.26, 10.39], [0.06, 5.18, 7.07], [7.82, 2.26, 0.12], [5.11, 6.12, 10.1], [2.14, 0.79, 10.26], [9.29, 2.15, 4.6]], "In": [[10.81, 8.98, 7.9], [0.19, 1.89, 7.54], [7.53, 4.89, 5.69], [9.28, 8.69, 1.51], [5.88, 2.35, 4.27], [8.35, 4.57, 8.88], [10.43, 10.14, 4.85], [2.91, 4.79, 8.44], [9.03, 5.49, 0.92], [7.31, 10.47, 4.06], [7.69, 1.7, 7.44], [3.69, 3.77, 0.58], [10.6, 1.02, 2.02], [0.29, 6.98, 10.34], [2.11, 7.52, 6.51], [9.68, 10.88, 10.09]], "O": [[0.62, 6.09, 5.61], [3.83, 10.76, 6.43], [9.91, 8.64, 3.49], [3.72, 5.98, 3.82], [7.78, 4.01, 10.96], [3.35, 0.11, 3.0], [9.2, 0.55, 3.81], [10.27, 10.39, 0.95], [5.44, 7.94, 10.51], [9.49, 1.81, 6.32], [6.19, 0.81, 3.0], [2.1, 10.17, 10.62], [2.13, 4.9, 1.6], [10.08, 8.68, 9.87], [6.78, 8.85, 7.81], [6.28, 6.61, 6.07], [2.01, 3.72, 4.1], [4.6, 5.94, 0.87], [1.45, 7.61, 3.18], [7.73, 9.8, 10.26], [10.31, 3.3, 9.02], [6.23, 7.15, 3.1], [10.2, 5.2, 3.13], [1.47, 1.25, 5.9], [8.58, 9.78, 5.71], [3.49, 1.56, 0.04], [9.37, 6.08, 9.91], [3.84, 2.12, 4.95], [5.09, 10.18, 0.73], [7.17, 3.67, 7.45], [6.21, 1.49, 0.15], [2.17, 7.46, 0.18], [3.75, 6.7, 9.07], [1.36, 2.12, 2.04], [1.93, 3.87, 10.13], [8.72, 6.64, 4.98], [9.06, 7.69, 7.73], [3.93, 8.41, 2.34], [1.89, 8.62, 8.29], [6.05, 9.1, 5.21], [10.47, 6.98, 1.22], [9.4, 4.88, 6.98], [7.95, 3.2, 4.38], [3.8, 3.35, 7.17], [0.84, 6.15, 8.35], [4.61, 4.38, 9.84], [6.75, 6.11, 9.28], [0.4, 8.71, 5.93], [6.62, 0.79, 5.75], [1.12, 3.79, 7.09], [10.65, 3.97, 0.78], [8.4, 1.5, 9.64], [8.81, 1.89, 1.45], [4.41, 2.77, 2.28], [5.59, 4.26, 4.9], [0.49, 1.46, 10.66], [4.53, 9.98, 8.97], [2.1, 1.31, 8.57], [7.78, 7.32, 0.64], [7.44, 9.49, 2.22], [10.8, 2.51, 3.83], [0.98, 10.73, 3.64], [3.29, 5.84, 6.54], [10.46, 11.03, 8.18], [3.38, 8.48, 5.1], [6.15, 0.69, 8.3]], "Sn": [[2.94, 6.67, 1.94], [6.02, 10.79, 10.07], [5.03, 7.31, 4.62], [2.51, 9.35, 3.47], [7.79, 8.01, 6.19], [4.71, 0.89, 1.65], [10.58, 6.91, 4.11], [3.25, 1.5, 6.9], [0.66, 4.0, 2.6], [5.63, 10.26, 6.96]], "Zr": [[3.25, 8.63, 9.79], [3.6, 4.38, 5.2], [7.91, 7.82, 9.5], [2.11, 1.6, 3.94], [6.01, 8.25, 1.49]]}}, "density": {"method": "The volume that VASP's r²SCAN+rVV10 gave after the learned potential's quench.", "known_error": "It was 4% from the measured density (root mean square) in 45 oxide glasses and dense films.", "g_per_cm3": 6.14}, "thermal_conductivity": {"method": "Calculated by the harmonic theory of Allen and Feldman, in r²SCAN+rVV10 without spin, by our plane-wave PAW DFT code. That relaxed the cell's atoms again at its volume, to 0.003 eV/Å, and found its force constants by perturbation theory, at 500 eV and Γ. They were interpolated to 4×4×4 wavevectors, with the long-ranged forces of the Born charges. A mode's diffusivity sums its couplings to the others by the heat flux, and we gave that sum's delta function a Gaussian's standard deviation of 1 meV, which is four spacings of the lower half of the modes. The modes have Bose–Einstein statistics, and the structure is frozen at every temperature. Anharmonicity, the long free paths of sound waves, any electrons' heat and a film's interfaces are left out.", "known_error": "It usually reads low, and it failed its check on films. For about 55 bulk oxide glasses at room temperature, it gave a median 0.8 of the measured value, and 0.65 to 1.1 for eight in ten. About a quarter of those were measured as diffusivities, which we multiplied by our own heat capacities. For 19 oxide and nitride films the median was 0.8 too, but that range was 0.5 to 1.6, and it predicted the changes between one laboratory's films no better than assuming none. In–Zn and In–Ga–Zn oxides read 0.45 to 0.75, and no oxide of Hf or Zr could be checked. Other temperatures are nearly unchecked, and the cold values can be much lower still, as Si₃N₄'s was at 100 K.", "at_300_k_w_per_m_k": 0.748, "along_x_y_and_z_at_300_k_w_per_m_k": [0.7, 0.79, 0.753], "by_temperature_w_per_m_k": {"100 K": 0.413, "150 K": 0.545, "200 K": 0.638, "250 K": 0.702, "300 K": 0.748, "400 K": 0.804, "500 K": 0.834, "600 K": 0.852}}, "dielectric_response": {"method": "Perturbation theory in r²SCAN+rVV10 by our DFT code, on a shifted 2×2×2 mesh, with the ions' part from the harmonic modes at Γ. One soft mode can dominate that part in a cell.", "known_error": "These weren't themselves checked against measurements. In 356 oxide cells both constants were a median 2% above those of a method in VASP, whose static constant erred by about 25% against measured oxides. That one was 1.6 to 1.8 times too high for five of nine films with much La or Zr, and only 0.4 to 0.6 of the four highest measured constants, those of Nb₂O₅, SrTa₂O₆, LaLuO₃ and a bismuth borate.", "electronic_dielectric_constant": 4.13, "static_dielectric_constant": 14.8, "mean_born_charges_e": {"Ge": 3.45, "In": 3.33, "O": -2.11, "Sn": 4.04, "Zr": 4.92}}, "run_times": ["r²SCAN+rVV10 relaxation, perturbation theory with a field and Allen–Feldman sums in our DFT code (103 atoms): 622 s on 16 vCPUs (AMD EPYC)."]}